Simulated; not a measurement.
{"formula": "Y6Cu8P8O3", "space_group": "C222", "property": "relaxed structure and formation energy", "method": {"name": "r²SCAN", "program": "dft", "known_error": "On compounds other than oxides and halides in our tests, it missed measured formation enthalpies by 0.06 eV per atom and volumes by 1.6% on average. Its competing phases and elements may have used any of our builds. Put on one zero, their energies agreed within 0.13 meV per atom in nine of ten, but about one magnetic run in fifty ended in another state."}, "notes": ["A learned potential took the relaxation's first steps, and DFT finished it. No distortion of lower symmetry was looked for, except any that an order of spins or orbitals brings, so the crystal may be unstable against one.", "The hull is built from a list of measured and predicted phases of these elements, in the same method. Most of those were relaxed by a learned potential and then loosely by DFT, which in a few left the potential's cell as it was.", "In our tests the cohesive energies of 22 transition metals missed by 0.4 eV per atom on average, and a compound carries its elements' errors in proportion.", "The states at the Fermi level are averaged over about 0.1 eV.", "A label such as Y1 counts that element's sites, in the structure's order.", "Our list of phases has no other structure of this formula, so none was compared."], "values": {"formation_energy_eV_per_atom": -1.375, "energy_above_hull_meV_per_atom": 69, "cohesive_energy_eV_per_atom": 5.03, "band_gap_eV": 0.0, "states_at_fermi_level_per_eV_per_atom": 0.17, "unenhanced_sommerfeld_coefficient_mJ_per_K2_per_mol_of_atoms": 0.41, "density_g_per_cm3": 5.75, "volume_Å3_per_atom": 15.44, "magnetic_order": "none", "dimensions_of_bonding": 3, "is_polar": false, "nearest_neighbours_Å": {"Y–O": 2.18, "P–P": 2.27, "Cu–P": 2.34, "Y–P": 2.94}, "neighbours": {"Y1": "8 P (4 at 2.94 and 4 at 2.96 Å) and 8 Cu (2 at 3.12, 4 at 3.19 and 2 at 3.21 Å) [2 more P at 3.87 Å]", "Y2": "3 O (1 at 2.18 and 2 at 2.29 Å), 4 P (2 at 3.02 and 2 at 3.11 Å) and 3 Cu (1 at 3.25 and 2 at 3.34 Å)", "Cu1, Cu3 and Cu4": "4 P at 2.34 to 2.39 Å, 4 Cu at 2.72 Å and 2 Y at 3.12 to 3.19 Å [CuP₄ tetrahedron, angles 105 to 112°]", "Cu2": "4 P at 2.38 Å, 4 Cu at 2.72 Å and 4 Y (2 at 3.21 and 2 at 3.25 Å) [CuP₄ tetrahedron, angles 106 to 113°]", "P1": "4 Cu (3 at 2.34 and 1 at 2.38 Å) and 4 Y (2 at 3.02 and 2 at 3.11 Å)", "P2": "1 P at 2.27 Å, 4 Cu (1 at 2.35, 2 at 2.38 and 1 at 2.39 Å) and 4 Y (2 at 2.94 and 2 at 2.96 Å)", "O1 and O3": "4 Y at 2.29 Å", "O2": "4 Y at 2.18 Å"}, "shortest_distances_of_other_pairs_Å": {"Y–Y": 3.55}, "lowest_mixture_of_other_formulas": [{"formula": "YCu2P2", "space_group": "P-3m1", "share_of_atoms": 0.8, "formation_energy_eV_per_atom": -0.837, "structure_is_from": "Alexandria"}, {"formula": "Y2O3", "space_group": "Ia-3", "share_of_atoms": 0.2, "formation_energy_eV_per_atom": -3.871, "structure_is_from": "the Materials Project"}], "energy_above_that_mixture_meV_per_atom": 69}, "structure": {"cell": {"a": 5.446, "b": 26.042, "c": 5.445}, "sites": [["Y", "4k", 0.25, 0.25, 0.2501], ["Y", "8l", 0.2328, 0.4524, 0.7672], ["Cu", "4g", 0, 0.1525, 0], ["Cu", "4g", 0, 0.3484, 0], ["Cu", "4h", 0, 0.1558, 0.5], ["Cu", "4h", 0, 0.3475, 0.5], ["P", "8l", 0.2417, 0.1014, 0.2585], ["P", "8l", 0.248, 0.2936, 0.7528], ["O", "2a", 0, 0, 0], ["O", "2b", 0, 0.5, 0], ["O", "2c", 0.5, 0, 0.5]], "relaxed_in": "r²SCAN", "before_relaxation": {"source": "a guess, made by putting other elements into another crystal's structure, and relaxing or resizing it with learned potentials", "space_group": "C222", "cell": {"a": 5.397, "b": 26.419, "c": 5.394}, "sites": [["Y", "4k", 0.25, 0.25, 0.2518], ["Y", "8l", 0.2316, 0.4521, 0.7684], ["Cu", "4g", 0, 0.1515, 0], ["Cu", "4g", 0, 0.3505, 0], ["Cu", "4h", 0, 0.1543, 0.5], ["Cu", "4h", 0, 0.3496, 0.5], ["P", "8l", 0.2406, 0.0987, 0.2582], ["P", "8l", 0.2458, 0.2948, 0.7534], ["O", "2a", 0, 0, 0], ["O", "2b", 0, 0.5, 0], ["O", "2c", 0.5, 0, 0.5]]}}, "notes_on_the_results": {"notes": ["Through its 8 P, Y1 shares faces with 4 Y, edges with 4 Y and 8 Cu, and corners with 16 Cu. Through its 4 P and 3 O, Y2 shares faces with 3 Y, edges with 3 Y and 4 Cu, and corners with 6 Y and 8 Cu. Through its 4 P, each Cu shares edges with 4 Y and 4 Cu, and corners with 8 Y and 4 Cu (Cu–P–Cu 108 to 111°).", "The formation energy is relative to hcp Y (ferromagnetic in r²SCAN, unlike the real metal; the moments lower that metal by about 40 meV per Y atom), fcc Cu, black P (measured enthalpies usually start from red P or else from white P, which lies higher) and O₂ molecules.", "The relaxed crystal is itself among the listed phases, one built by analogy with a form of Sm₆Cu₈P₈O₃.", "No lower state came from starting with parallel or opposed spins."]}, "run_times": {"relaxation_and_ground_state": ["The learned potential PET-MAD, first guess at the structure, which DFT may not use (25 atoms): 14 s on 4 vCPUs (Intel Xeon).", "r²SCAN single point, 2 runs (25 atoms): 53 s (80 k-points, light settings) and 2.3 min (36 k-points, spin-polarised) on 4 vCPUs (Intel Xeon).", "r²SCAN single point, 9 runs: from 23 s (25 atoms, 80 k-points, spin-polarised, light settings) to 81 s (50 atoms, 40 k-points, spin-polarised, light settings) on 16 vCPUs, summing to 6.3 min.", "r²SCAN relaxation, 2 runs (25 atoms): 61 s (100 k-points, 8 steps) and 73 s (270 k-points, 5 steps) on 16 vCPUs (Intel Xeon).", "r²SCAN single point with band energies (25 atoms, 128 k-points, bands at 123 k-points): 44 s on 16 vCPUs (Intel Xeon).", "Together these used 2.7 vCPU-hours."]}}